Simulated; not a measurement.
{"formula": "PrAgPb", "space_group": "P6_3mc", "property": "surface energy and work function", "of": {"face": "(0 0 0 1)", "terminations": ["half a plane of Pr, with Ag at 1.50 Å beneath it as cut", "half a plane of Pr, with Pb at 1.71 Å beneath it as cut"]}, "method": {"name": "r²SCAN on a slab", "program": "our DFT code", "known_error": "In our r²SCAN tests, work functions were 0.2 eV too low on average and up to 0.7 (37 faces of 16 crystals), and five elements' mean surface energies within 21% of measurement; compounds' are untested."}, "notes": ["The surface stress is rough: in our test on one face of a metal, it went from 0.8 to 1.9 N/m with the mesh and the thickness.", "The cut leaves half of one plane on each side, and a face that ends in a whole plane can have very different values.", "The cut breaks 14.6 Pr–Ag (3.19 to 3.70 Å), 14.6 Pr–Pb (3.29 to 3.57 Å), 4.9 Ag–Pb (3.21 Å) and 4.9 Pr–Pr (3.90 Å) bonds per nm², for the two new faces together.", "The slab's two sides differ, so its energy and stress are their means, and any pair of numbers is in the order of the terminations.", "The slab is bare and stoichiometric. A learned potential (PET-OMat) chose its cut and starting positions, from which r²SCAN relaxed it, with its middle held. A reconstruction may have been missed, and no other thickness was tried.", "The values leave out spin–orbit coupling.", "The remaining notes are on the crystal's structure and ground state.", "Pr is calculated as trivalent, with its 4f electrons held in the core, so their moment and levels are left out. Its PAW file is pslibrary's, regenerated with an added f projector that was set by agreement with VASP.", "The ground state's values with spin–orbit coupling are our DFT code's without it, plus the changes that VASP finds in r²SCAN, since our DFT code can't add it with our PAW files that hold 4f electrons in the core."], "caution": "The crystal's structure or ground state is in some doubt; see the notes after the results.", "values": {"mean_surface_energy_J_per_m2": 1.12, "work_function_eV": [2.24, 2.6], "mean_tensile_surface_stress_averaged_over_directions_N_per_m": -0.1, "outer_atoms_move_out_from_slab_middle_A": [{"Pr": -0.44}, {"Pr": -0.32}]}, "structure": {"cell": {"a": 4.874, "c": 7.8}, "sites": [["Pr", "2a", 0, 0, 0], ["Ag", "2b", "1/3", "2/3", 0.1923], ["Pb", "2b", "1/3", "2/3", 0.7813]], "relaxed_in": "r²SCAN", "starting_structure": "a calculated one from the Materials Project", "slab": {"atoms": 24, "thickness_A": 15.6, "surface_cell": {"a": 4.87, "b": 8.44, "gamma": 90.0}}}, "ground_state": {"method": "r²SCAN", "program": "our DFT code", "energy_above_hull_meV_per_atom": 0, "magnetic_order_without_4f_moments": "none"}, "notes_on_the_results": {"notes": ["Another cut of this face gives 1.17 J/m², as the mean of its two sides.", "The remaining notes are on the crystal's structure and ground state.", "Learned potentials relaxed some other structures of this formula and put them higher, and DFT didn't calculate them, so one may still be lower."]}, "run_times": {"this_property": ["The learned potential PET-OMat, first guess at the structure, which DFT may not use (6 atoms): 12 s on 4 vCPUs (Intel Xeon).", "The learned potential PET-OMat, screening and relaxations of candidate slabs, 3 runs (at most 112 atoms): from 23 s (1 face) to 3.3 min (12 faces) on 16 vCPUs (AMD EPYC), summing to 4.3 min.", "Our DFT code, r²SCAN relaxation in a fixed cell, 6 runs (cell with vacuum): from 15 s (12 atoms, 64 k-points, 5 steps) to 4.1 min (60 atoms, 16 k-points, 5 steps) on 16 vCPUs (Intel Xeon), summing to 10 min.", "Our DFT code, r²SCAN single point, 7 runs: from 61 s (12 atoms, 756 k-points) to 5.8 min (60 atoms, 30 k-points, cell with vacuum) on 16 vCPUs, summing to 14 min.", "Our DFT code, r²SCAN single point, 4 runs: from 32 s (6 atoms, 1,296 k-points) to 3.8 min (6 atoms, 1,380 k-points) on 4 vCPUs (Intel Xeon), summing to 7.1 min.", "Together these used 8.1 vCPU-hours.", "These runs were for 6 cuts of its faces together."]}}